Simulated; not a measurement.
{"formula": "TiO2", "space_group": "C2/m", "property": "Seebeck coefficient against doping and temperature", "of": {"carriers": "holes"}, "method": {"name": "Boltzmann equation at a constant relaxation time, on r²SCAN's bands with spin–orbit coupling", "program": "The DFT code and BoltzTraP2 26.3.1"}, "notes": ["BoltzTraP2 interpolated the bands from 248 k-points that symmetry leaves distinct, and misses further points near the edges by about 1 meV.", "Each mass is that of one parabolic band with as many holes and the same conductivity or Seebeck coefficient.", "The values without an axis are for grains of all orientations side by side. In so low a symmetry the axes are the conductivity's principal ones, which are found anew at each doping and temperature.", "While one sign of carrier conducts, the coefficient depends on how the relaxation time changes with energy, and not on its length. The second set of values has scattering in proportion to the density of states, which in doped crystals missed measurements by more, nearly always falling short, and sometimes had the wrong sign.", "Doping only moves the Fermi level in the static crystal's bands, which is crude at 10²¹ per cm³. Phonon drag and polarons are left out, and whether the crystal can be so doped or so heated isn't calculated.", "The remaining notes are on the crystal's structure and ground state.", "In a wide-gap oxide of Ti, V, Nb, Ta, Mo or W, the gap in r²SCAN is typically 0 to 15% below the measured edge of absorption, by our tests."], "caution": "Some of these results are doubtful; see the notes after them.", "values": {"net_doping_per_cm3": [1e+18, 1e+19, 1e+20, 1e+21], "seebeck_coefficient_microvolt_per_K": {"300 K": [767, 569, 372, 187], "600 K": [851, 653, 455, 259], "900 K": [885, 687, 488, 291]}, "seebeck_coefficient_with_scattering_by_density_of_states_microvolt_per_K": {"300 K": [705, 507, 311, 132], "600 K": [810, 612, 414, 224], "900 K": [869, 671, 473, 279]}, "seebeck_coefficient_by_axis_microvolt_per_K": {"best conducting": {"300 K": [757, 559, 362, 176], "600 K": [839, 640, 442, 247], "900 K": [870, 672, 474, 276]}, "second": {"300 K": [771, 573, 376, 190], "600 K": [863, 665, 467, 272], "900 K": [903, 705, 507, 310]}, "third": {"300 K": [796, 597, 401, 216], "600 K": [863, 665, 467, 268], "900 K": [887, 689, 490, 291]}}, "conductivity_over_relaxation_time_1e18_per_ohm_m_s": {"300 K": [0.0049, 0.048, 0.48, 4.5], "600 K": [0.0038, 0.038, 0.38, 3.6], "900 K": [0.0032, 0.032, 0.32, 3.1]}, "conductivity_over_relaxation_time_by_axis_1e18_per_ohm_m_s": {"best conducting": {"300 K": [0.0078, 0.078, 0.77, 7.0], "600 K": [0.0056, 0.056, 0.56, 5.3], "900 K": [0.0044, 0.044, 0.44, 4.2]}, "second": {"300 K": [0.0045, 0.045, 0.45, 4.2], "600 K": [0.0037, 0.037, 0.37, 3.6], "900 K": [0.0034, 0.034, 0.34, 3.3]}, "third": {"300 K": [0.0022, 0.022, 0.22, 2.2], "600 K": [0.0021, 0.021, 0.21, 2.0], "900 K": [0.0018, 0.018, 0.18, 1.7]}}, "fermi_level_below_the_valence_band_top_eV": {"300 K": [-0.17, -0.11, -0.05, 0.02], "600 K": [-0.4, -0.28, -0.16, -0.03], "900 K": [-0.64, -0.46, -0.29, -0.1]}, "conductivity_mass_in_electron_masses": {"300 K": [5.8, 5.8, 5.9, 6.3], "600 K": [7.4, 7.4, 7.5, 7.7], "900 K": [8.8, 8.8, 8.9, 9.1]}, "seebeck_mass_in_electron_masses": {"300 K": [8.3, 8.3, 8.4, 8.6], "600 K": [8.0, 8.0, 8.0, 7.9], "900 K": [6.9, 6.9, 6.9, 6.8]}, "highest_power_factor_over_relaxation_time_1e10_W_per_m_K2_s": {"300 K": 16, "600 K": 25, "900 K": 26}, "doping_at_that_power_factor_per_cm3": {"300 K": 1e+21, "600 K": 1e+21, "900 K": 1e+21}, "seebeck_coefficient_at_that_power_factor_microvolt_per_K": {"300 K": 187, "600 K": 259, "900 K": 291}, "gap_of_these_bands_eV": 3.2}, "structure": {"cell": {"a": 12.187, "b": 3.733, "c": 6.561, "beta": 107.01}, "sites": [["Ti", "4i", 0.1007, 0, 0.2097], ["Ti", "4i", 0.1944, 0, 0.7827], ["O", "4i", 0.0583, 0, 0.8705], ["O", "4i", 0.133, 0, 0.5036], ["O", "4i", 0.264, 0, 0.1531], ["O", "4i", 0.3615, 0, 0.7942]], "relaxed_in": "r²SCAN", "starting_structure": "a calculated one from the Materials Project"}, "ground_state": {"method": "r²SCAN", "program": "dft", "energy_above_hull_meV_per_atom": 0, "magnetic_order": "none"}, "notes_on_the_results": {"notes": ["The holes are so heavy that they may hop rather than move in bands, which the calculation assumes.", "The bands have a gap of 3.20 eV, against a gap of 3.20 eV without spin–orbit coupling.", "Within 0.3 eV of their top, the valence bands have maxima at a point near k = (0.99, 0.44, −0.5) (2 valleys), at the zone-boundary point k = (0.5, 0.5, −0.5) (2 valleys, 0.10 eV lower) and at a point near k = (0, 0.35, 0) (2 valleys, 0.14 eV lower). Here k is in the reciprocal axes of the conventional cell. Valleys with a barrier of under 15 meV between them count as one.", "The highest power factor is sought among the dopings of 10¹⁷ to 10²¹ per cm³ that give the coefficient the carriers' own sign, and leave the Fermi level within 0.5 eV of the gap. At 300, 600 and 900 K it is still rising at one of those limits."], "on_the_method": {"known_error": "In our only tests with gaps over 1 eV in r²SCAN, on three oxides and TiCoSb, whose gaps reach 2.2 eV, it fell short of all 14 measured coefficients, typically by a third."}}, "run_times": {"this_property": ["r²SCAN+SOC single point with band energies, 2 runs (12 atoms, 72 k-points): 15 s (bands at 86 k-points) and 22 s (bands at 202 k-points) on 16 vCPUs (AMD EPYC).", "BoltzTraP2, band interpolation and Boltzmann transport (12 atoms, 14 bands, 248 irreducible k-points): 5 s on 4 vCPUs (AMD EPYC).", "BoltzTraP2, band interpolation and search for valleys (12 atoms, 14 bands, 248 irreducible k-points): 2 s on 4 vCPUs (AMD EPYC).", "Together these used 10 vCPU-minutes."]}}